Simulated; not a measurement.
{"formula": "Ba5ReN5", "space_group": "C2/m", "property": "electric field gradients and quadrupole couplings", "method": {"name": "r²SCAN+rVV10", "program": "dft", "known_error": "In our tests on 74 crystals, none a known magnet or with a U, 83 quadrupole couplings lay typically 10% from the measured ones, but small ones can be far off, and in four salts with nearly degenerate d orbitals Fe's Mössbauer splittings were mostly 1.6 to 3 times too large."}, "notes": ["The gradients are for atoms at rest. Vzz is the tensor's principal value of largest size. A coupling is the size of eQVzz/h, for the isotope's tabulated quadrupole moment Q (Stone, IAEA, INDC(NDS)-0833, 2021). A site's number counts its element's sites in the structure's order. The gradients are calculated with harder PAW data than usual, which can change the gradients at elements other than Re by about a tenth.", "Spin–orbit coupling is left out, which can move the gradients at and beside Re. In our tests it moved some heavy elements' by next to nothing, and Bi's in Bi₂Se₃ by over half.", "The gradients are those of the magnetic state, whose order, uneven filling of the orbitals or slight distortion can give a site a gradient or an asymmetry that the structure's symmetry forbids. Where it makes a site's atoms differ, the largest is given. An NQR line leaves out the hyperfine field of that order, which would split it.", "The remaining notes are on the crystal's structure and ground state.", "r²SCAN+rVV10 can give a metal moments that are too large, or that the real one lacks, and can choose the wrong order."], "caution": "Some of these results are doubtful; see the notes after them.", "structure": {"cell": {"a": 10.576, "b": 12.004, "c": 9.514, "beta": 111.27}, "sites": [["Ba", "4i", 0.081, 0, 0.214], ["Ba", "4i", 0.3341, 0, 0.0125], ["Ba", "4i", 0.3805, 0, 0.6072], ["Ba", "8j", 0.1646, 0.2667, 0.7416], ["Re", "4g", 0, 0.2436, 0], ["N", "4i", 0.3473, 0, 0.3056], ["N", "8j", 0.0628, 0.3319, 0.1662], ["N", "8j", 0.1348, 0.1527, 0.9902]], "relaxed_in": "r²SCAN+rVV10", "starting_structure": "a guess, made by putting other elements into another crystal's structure, and relaxing or resizing it with learned potentials"}, "values": {"sites": {"Ba1": {"Vzz_1e21_V_per_m2": -15.0, "asymmetry": 0.28, "isotope": "137Ba", "quadrupole_coupling_size_MHz": 85.8, "highest_NQR_line_MHz": 43.5}, "Ba2": {"Vzz_1e21_V_per_m2": 6.73, "asymmetry": 0.03, "isotope": "137Ba", "quadrupole_coupling_size_MHz": 38.4, "highest_NQR_line_MHz": 19.2}, "Ba3": {"Vzz_1e21_V_per_m2": -13.0, "asymmetry": 0.42, "isotope": "137Ba", "quadrupole_coupling_size_MHz": 74.0, "highest_NQR_line_MHz": 38.1}, "Ba4": {"Vzz_1e21_V_per_m2": 6.29, "asymmetry": 0.82, "isotope": "137Ba", "quadrupole_coupling_size_MHz": 35.9, "highest_NQR_line_MHz": 19.9}, "Re": {"Vzz_1e21_V_per_m2": -4.25, "asymmetry": 0.63, "Vzz_axis": "along b", "isotope": "187Re", "quadrupole_coupling_size_MHz": 199, "highest_NQR_line_MHz": 56.1}, "N1": {"Vzz_1e21_V_per_m2": 1.4, "asymmetry": 0.84, "isotope": "14N", "quadrupole_coupling_size_MHz": 0.692, "highest_NQR_line_MHz": 0.664}, "N2": {"Vzz_1e21_V_per_m2": -1.74, "asymmetry": 0.17, "isotope": "14N", "quadrupole_coupling_size_MHz": 0.858, "highest_NQR_line_MHz": 0.68}, "N3": {"Vzz_1e21_V_per_m2": -1.15, "asymmetry": 0.42, "isotope": "14N", "quadrupole_coupling_size_MHz": 0.569, "highest_NQR_line_MHz": 0.487}}}, "ground_state": {"method": "r²SCAN+rVV10", "program": "dft", "energy_above_hull_meV_per_atom": 0, "magnetic_order": "ferromagnetic", "kind_of_order_is_decided_in_this_method": false}, "notes_on_the_results": {"notes": ["By Löwdin's projections, Re's d orbitals hold 5.13 electrons, and dxy + dx²−y² − (dxz + dyz)/2 − dz² is −0.03, with z along the axis of Vzz. These counts move charge from anions to cations, so they compare only between sites with like neighbours, and to about 0.03 electron. A positive imbalance makes Vzz more positive, but uneven p orbitals, which aren't counted, often outweigh it.", "At Ba1, Ba2, Ba3, Ba4, N1, N2 and N3, a coarser mesh of k-points may change the gradient by up to a quarter, or by 0.04 × 10²¹ V/m² where it is small.", "Where the asymmetry is near 1, Vzz's sign and axis say little.", "The remaining notes are on the crystal's structure and ground state.", "The magnetic order is undecided, since a rougher run with opposed spins, which are slight within the atomic spheres, ended near or below parallel spins and wasn't followed up."]}, "run_times": {"this_property": ["r²SCAN+rVV10 single point with electric field gradients, 2 runs (22 atoms, spin-polarised, 800 eV cutoff): 4.1 min (160 k-points) and 32 min (360 k-points) on 16 vCPUs (Intel Xeon).", "r²SCAN+rVV10 single point (22 atoms, 160 k-points, spin-polarised): 4.7 min on 16 vCPUs (Intel Xeon).", "Together these used 11 vCPU-hours."]}}